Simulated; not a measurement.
{"formula": "IrB", "space_group": "P-6m2", "property": "relaxed structure and formation energy", "method": {"name": "r²SCAN", "program": "our DFT code", "known_error": "On alloys and other crystals with few anions or none in our tests, it missed measured formation enthalpies by 0.05 eV per atom and volumes by 1.5% on average. Its competing phases and elements may have used any of our builds. Put on one zero, their energies agreed within 0.13 meV per atom in nine of ten, but about one magnetic run in fifty ended in another state."}, "notes": ["A learned potential took the relaxation's first steps, and DFT finished it. No distortion of lower symmetry was looked for, except any that an order of spins or orbitals brings, so the crystal may be unstable against one.", "The values with spin–orbit coupling rest on a further run, with no atom moved. All the others leave it out. In our tests on six compounds, our DFT code and VASP differed by 0.01 eV per atom on average in the coupling's effect on the formation energy.", "The hull is built from a list of measured and predicted phases of these elements, in the same method. Most of those were relaxed by a learned potential and then loosely by DFT, which in a few left the potential's cell as it was.", "In our tests the cohesive energies of 22 transition metals missed by 0.4 eV per atom on average, and a compound carries its elements' errors in proportion.", "The states at the Fermi level are averaged over about 0.1 eV.", "The formation energy is relative to fcc Ir and α-rhombohedral B.", "The relaxed crystal is itself among the listed phases, one from the Materials Project."], "caution": "Some of these results are doubtful; see the notes after them.", "values": {"formation_energy_eV_per_atom": -0.214, "energy_above_hull_meV_per_atom": 46, "cohesive_energy_eV_per_atom": 6.87, "band_gap_eV": 0.0, "states_at_fermi_level_per_eV_per_atom": 0.41, "unenhanced_sommerfeld_coefficient_mJ_per_K2_per_mol_of_atoms": 0.96, "density_g_per_cm3": 15.67, "volume_Å3_per_atom": 10.76, "magnetic_order": "none", "formation_energy_with_spin_orbit_eV_per_atom": -0.195, "band_gap_with_spin_orbit_eV": 0.0, "states_at_fermi_level_with_spin_orbit_per_eV_per_atom": 0.41, "dimensions_of_bonding": 3, "is_polar": false, "nearest_neighbours_Å": {"Ir–B": 2.21}, "neighbours": {"Ir": "6 B at 2.21 Å and 8 Ir (2 at 2.70 and 6 at 3.03 Å) [IrB₆ trigonal prism]", "B": "6 Ir at 2.21 Å"}, "lowest_mixture_of_other_formulas": [{"formula": "Ir4B5", "space_group": "P2_1/m", "share_of_atoms": 0.562, "formation_energy_eV_per_atom": -0.238, "structure_is_from": "our own calculations"}, {"formula": "Ir4B3", "space_group": "Fmm2", "share_of_atoms": 0.438, "formation_energy_eV_per_atom": -0.26, "structure_is_from": "our own calculations"}], "energy_above_that_mixture_meV_per_atom": 34}, "structure": {"cell": {"a": 3.034, "c": 2.699}, "sites": [["Ir", "1a", 0, 0, 0], ["B", "1d", "1/3", "2/3", 0.5]], "relaxed_in": "r²SCAN", "before_relaxation": {"source": "a calculated one from the Materials Project", "space_group": "P-6m2", "cell": {"a": 3.042, "c": 2.703}, "sites": [["Ir", "1a", 0, 0, 0], ["B", "1d", "1/3", "2/3", 0.5]]}}, "notes_on_the_results": {"notes": ["In a separate calculation of its elastic constants at 0 K, a strain lowered the structure's energy, so it came out mechanically unstable. These values are for it undistorted.", "The crystal lies 46 meV per atom above another structure of this formula, one built by analogy with a form of CoB, in space group Cmcm. That structure has a formation energy of −0.260 eV per atom and 11.5 Å³ per atom, and is listed with 8 atoms in its primitive cell. On its own mesh of k-points, that structure's gap is zero in r²SCAN.", "No lower state came from starting with parallel spins. The first, coarse run had moments, which died in the relaxation."]}, "run_times": {"relaxation_and_ground_state": ["The learned potential PET-MAD, first guess at the structure, which DFT may not use (2 atoms): 12 s on 4 vCPUs (AMD EPYC).", "Our DFT code, r²SCAN single point, 4 runs (2 atoms): from 2 s (576 k-points, spin-polarised) to 5 s (3,136 k-points, spin-polarised, light settings) on 4 vCPUs, summing to 17 s.", "Our DFT code, r²SCAN relaxation, 2 runs (2 atoms): 17 s (11,616 k-points, 5 steps) and 19 s (5,491 k-points, spin-polarised, 6 steps) on 4 vCPUs (Intel Xeon 6975P-C).", "Our DFT code, r²SCAN relaxation (2 atoms, 5,491 k-points, spin-polarised, 6 steps): 6 s on 16 vCPUs (AMD EPYC).", "Our DFT code, r²SCAN single point with band energies (2 atoms, 2,535 k-points, bands at 684 k-points): 4 s on 4 vCPUs (AMD EPYC 9R45).", "Our DFT code, r²SCAN single point with density of states (2 atoms, 7,581 k-points): 10 s on 4 vCPUs (Intel Xeon 6975P-C).", "Our DFT code, r²SCAN+SOC single point with density of states (2 atoms, 7,581 k-points): 13 s on 4 vCPUs (AMD EPYC 9R45).", "Together these used 7.7 vCPU-minutes."]}}